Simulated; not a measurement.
{"formula": "SrFeSi4O10", "space_group": "P4/ncc", "property": "band gap", "method": {"name": "HSE06, without phonons or spin–orbit coupling", "program": "dft", "known_error": "In our tests on 44 magnetic insulators of 3d metals, HSE06 missed the measured gap, mostly an edge of absorption, by 0.7 eV on average, and was usually too wide."}, "notes": ["The least direct gap is taken within one spin.", "Excitations within a partly filled d shell can absorb light far below this gap.", "The remaining notes are on the crystal's structure and ground state.", "r²SCAN+U can choose the wrong magnetic order, or give one to a crystal that really has none."], "caution": "The crystal's structure or ground state is in some doubt; see the notes after the results.", "values": {"band_gap_eV": 4.22, "gap_type": "between opposite spins", "valence_top_at": "Γ", "conduction_bottom_at": "Γ", "least_direct_gap_eV": 4.47, "least_direct_gap_at": "Γ", "sizes_of_the_largest_moments_within_atomic_spheres_μB": {"Fe": 3.46}}, "structure": {"origin_choice": 2, "cell": {"a": 7.473, "c": 15.618}, "sites": [["Sr", "4b", 0.75, 0.25, 0], ["Fe", "4c", 0.25, 0.25, 0.0856], ["Si", "16g", 0.0087, 0.0736, 0.3492], ["O", "8f", 0.5374, 0.4626, 0.25], ["O", "16g", 0.0018, 0.2109, 0.8683], ["O", "16g", 0.0103, 0.1317, 0.0858]], "relaxed_in": "r²SCAN+U (U = 2.5 eV on Fe)", "starting_structure": "a guess, made by putting other elements into a known structure and scaling its cell"}, "ground_state": {"method": "r²SCAN+U", "program": "dft", "energy_above_hull_meV_per_atom": 1, "band_gap_eV": 3.61, "magnetic_order": "ferromagnetic", "kind_of_order_is_decided_in_this_method": false}, "notes_on_the_results": {"notes": ["The valence top is in the minority spin, and the conduction bottom in the other.", "The remaining notes are on the crystal's structure and ground state.", "The magnetic order is undecided, since the lowest states are too close to rank with confidence.", "The gap depends on the order: in r²SCAN+U and on the same k-points, another state, with opposed spins and no net moment, has a gap that is 0.15 eV wider."]}, "run_times": {"this_property": ["HSE06 single point with band energies (64 atoms, 8 k-points, bands at 3 k-points, spin-polarised): 71 s on 32 vCPUs (Intel Xeon)."]}}